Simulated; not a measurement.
{"formula": "AuAlTe2", "space_group": "P1", "property": "spin–orbit splittings at the band edges", "method": {"name": "r²SCAN with spin–orbit coupling", "program": "dft", "known_error": "In our tests on 11 semiconductors with no atom heavier than tellurium, r²SCAN's split-off energies were typically 5% under the measured ones (in Carrier and Wei, arXiv:cond-mat/0403409), while its gaps are usually too narrow, and its spin splittings have had only one test against measurement (Sakano et al., arXiv:1205.3005)."}, "notes": ["The bands, and so the gap, were made self-consistent with spin–orbit coupling, with no atom moved.", "Coordinates of k are in the reciprocal axes of the conventional cell.", "The remaining notes are on the crystal's structure and ground state.", "Without spin–orbit coupling, a narrow gap in r²SCAN+rVV10 of a compound of Sb, Te, Hg or Tl can be too wide as well as too narrow."], "structure": {"cell": {"a": 6.104, "b": 6.203, "c": 6.497, "alpha": 84.17, "beta": 87.1, "gamma": 90.33}, "sites": [["Au", "1a", 0, 0, 0], ["Au", "1a", 0.3577, 0.4255, 0.8687], ["Al", "1a", 0.3966, 0.0559, 0.4142], ["Al", "1a", 0.4071, 0.0209, 0.9009], ["Te", "1a", 0.1202, 0.3205, 0.2197], ["Te", "1a", 0.1418, 0.7823, 0.6772], ["Te", "1a", 0.6156, 0.7958, 0.1842], ["Te", "1a", 0.6692, 0.2647, 0.626]], "relaxed_in": "r²SCAN+rVV10", "starting_structure": "a calculated one from the Alexandria database"}, "values": {"r²SCAN_gap_without_the_coupling_eV": 1.21, "r²SCAN_gap_with_the_coupling_eV": 1.18, "valence_top_at": "near k = (0.51, 0.5, 0.48)", "conduction_bottom_at": "near k = (0.04, 0, 0.01)", "valence_spin_splitting_meV": 7, "valence_spin_splitting_coefficient_α_eV_Å": 0.31, "conduction_spin_splitting_meV": 24, "conduction_spin_splitting_coefficient_α_eV_Å": 0.4}, "ground_state": {"method": "r²SCAN+rVV10", "program": "dft", "energy_above_hull_meV_per_atom": 56, "magnetic_order": "none"}, "notes_on_the_results": {"notes": ["Without the coupling, neither edge is a threefold level that lies clear of the other bands, so no split-off energy is given.", "Spins at the valence edge: the band's two branches lie 7.0 meV apart. The edge lies 0.021 Å⁻¹ from the zone-boundary point k = (0.5, 0.5, 0.5), where time reversal makes them meet, and 1.1 meV higher than the band there. Near that point they part by 2αk, with a linear coefficient α of 0.31 eV Å roughly along [1 2 −1], 0.14 roughly along [2 −1 0], and next to nothing at right angles to both. The edge's offset is partly in a direction with less splitting, and parts the levels only as 0.012 Å⁻¹ would at the largest α. The spins mix Rashba's pattern with Dresselhaus's. Their component along any one axis makes up at most 83% of their squared length, with each direction of k weighted by its splitting squared. Rashba's pattern makes up 43% of the spins' squared length, with the same weights.", "Spins at the conduction edge: the band's two branches lie 24 meV apart. The edge lies 0.038 Å⁻¹ from Γ, where time reversal makes them meet, and 5.6 meV lower than the band there. Near Γ they part by 2αk, with a linear coefficient α of 0.40 eV Å roughly along [3 2 −1], 0.25 roughly along [0 1 3], and next to nothing at right angles to both. The spins mix Rashba's pattern with a radial one. Their component along any one axis makes up at most 72% of their squared length, with each direction of k weighted by its splitting squared. Rashba's pattern makes up 84% of the spins' squared length, with the same weights.", "The remaining notes are on the crystal's structure and ground state.", "Another structure of this formula, one from OQMD in space group Ibam, lies 49 meV per atom below the crystal."]}, "run_times": {"this_property": ["r²SCAN single point (8 atoms, 36 k-points): 13 s on 4 vCPUs (Intel Xeon).", "r²SCAN single point (8 atoms, 168 k-points): 7 s on 16 vCPUs (AMD EPYC).", "r²SCAN single point with band energies (8 atoms, 36 k-points, bands at 145 k-points): 12 s on 16 vCPUs (AMD EPYC).", "r²SCAN single point with band energies (8 atoms, 36 k-points, bands at 29 k-points): 18 s on 4 vCPUs (Intel Xeon).", "r²SCAN+SOC single point with band energies (8 atoms, 36 k-points, with a search for the band edges over many further k-points): 48 s on 16 vCPUs (AMD EPYC).", "Together these used 20 vCPU-minutes."]}}